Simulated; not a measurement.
{"formula": "Zn2O(SO4)", "space_group": "C2/m", "property": "relaxed structure and formation energy", "method": {"name": "r²SCAN", "program": "dft", "known_error": "On oxides and halides in our tests, it missed measured formation enthalpies by 0.07 eV per atom and volumes by 1% on average. Its competing phases and elements may have used any of our builds. Put on one zero, their energies agreed within 0.13 meV per atom in nine of ten, but about one magnetic run in fifty ended in another state."}, "notes": ["The hull is built from a list of measured and predicted phases of these elements, in the same method. Most of those were relaxed by a learned potential and then loosely by DFT, which in a few left the potential's cell as it was.", "A label such as Zn1 counts that element's sites, in the structure's order.", "The formation energy is relative to hcp Zn, orthorhombic S₈ and O₂ molecules.", "Our list of phases has no other structure of this formula, so none was compared.", "The gap in r²SCAN is typically 20 to 30% too narrow, by our tests."], "caution": "Some of these results are doubtful; see the notes after them.", "structure": {"cell": {"a": 9.685, "b": 6.172, "c": 7.626, "beta": 119.27}, "sites": [["Zn", "4e", 0.25, 0.25, 0], ["Zn", "4i", 0.0718, 0, 0.2184], ["S", "4i", 0.3886, 0, 0.6877], ["O", "4i", 0.1539, 0, 0.0294], ["O", "4i", 0.2811, 0, 0.4711], ["O", "4i", 0.3023, 0, 0.8028], ["O", "8j", -0.006, 0.3058, 0.7433]], "relaxed_in": "r²SCAN", "before_relaxation": {"source": "a calculated one from the Open Quantum Materials Database", "space_group": "C2/m", "cell": {"a": 9.389, "b": 6.24, "c": 7.483, "beta": 119.03}, "sites": [["Zn", "4e", 0.25, 0.25, 0], ["Zn", "4i", 0.0678, 0, 0.2248], ["S", "4i", 0.3927, 0, 0.6781], ["O", "4i", 0.1529, 0, 0.0285], ["O", "4i", 0.289, 0, 0.4559], ["O", "4i", 0.2969, 0, 0.7873], ["O", "8j", 0.001, 0.3069, 0.7359]]}}, "values": {"formation_energy_eV_per_atom": -1.571, "energy_above_hull_meV_per_atom": 14, "cohesive_energy_eV_per_atom": 4.08, "band_gap_eV": 3.96, "gap_is_direct": false, "least_direct_gap_eV": 4.06, "density_g_per_cm3": 4.06, "volume_Å3_per_atom": 12.43, "magnetic_order": "none", "dimensions_of_bonding": 3, "is_polar": false, "nearest_neighbours_Å": {"S–O": 1.46, "Zn–O": 1.87}, "neighbours": {"Zn1": "6 O (2 at 1.87, 2 at 2.31 and 2 at 2.38 Å, the nearest two 180° apart) [ZnO₆ octahedron, uneven bonds, angles 79 to 101°]", "Zn2": "5 O at 1.96 to 2.08 Å [distorted ZnO₅ trigonal bipyramid]", "S": "4 O (1 at 1.46, 1 at 1.48 and 2 at 1.49 Å)", "O1": "4 Zn (2 at 1.87, 1 at 1.96 and 1 at 2.08 Å)", "O2": "1 S at 1.46 Å and 1 Zn at 2.00 Å (S–O–Zn 156°)", "O3": "1 S at 1.48 Å and 2 Zn at 2.38 Å", "O4": "1 S at 1.49 Å and 2 Zn at 2.06 and 2.31 Å"}, "shortest_distances_of_other_pairs_Å": {"Zn–Zn": 2.92}, "lowest_mixture_of_other_formulas": [{"formula": "ZnSO4", "space_group": "Cmcm", "share_of_atoms": 0.75, "formation_energy_eV_per_atom": -1.568, "structure_is_by_analogy": true}, {"formula": "ZnO", "space_group": "P6_3mc", "share_of_atoms": 0.25, "formation_energy_eV_per_atom": -1.636, "structure_is_from": "the Materials Project"}], "energy_above_that_mixture_meV_per_atom": 14}, "notes_on_the_results": {"notes": ["DFT reaches this structure both by itself and after a learned potential has taken the relaxation's first steps. Its relaxation looked for no distortion of lower symmetry, except any that an order of spins or orbitals brings. A separate calculation of its harmonic phonons, in the same method, gave an imaginary mode. That may mean that the crystal would distort at 0 K. These values are for the structure as given.", "Through its 6 O, Zn1 shares edges with 4 Zn, and corners with 2 Zn (Zn–O–Zn 120°) and 4 S. Through its 5 O, Zn2 shares edges with 3 Zn, and corners with 2 Zn (Zn–O–Zn 120°) and 3 S. Through its 4 O, S shares corners with 7 Zn.", "The ZnSO₄ in the mixture lies 2 meV per atom below a measured form, which is in space group Pnma (COD 9009831).", "The relaxed crystal is itself among the listed phases, one from OQMD.", "No moments survive from a start with parallel spins.", "The band gap is indirect, from the zone-boundary point k = (1, 0, −0.5) to Γ. The least direct gap lies at Γ. Here k is in the reciprocal axes of the conventional cell."]}, "run_times": {"relaxation_and_ground_state": ["The learned potential PET-MAD, first guess at the structure, which DFT may not use (16 atoms): 16 s on 4 vCPUs (AMD EPYC).", "r²SCAN single point, 2 runs (16 atoms, 48 k-points, spin-polarised): 8 to 10 s each on 4 vCPUs.", "r²SCAN single point (16 atoms, 192 k-points): 5 s on 16 vCPUs (AMD EPYC).", "r²SCAN relaxation, 2 runs (16 atoms): 10 s (48 k-points, 6 steps) and 10 s (45 k-points, 7 steps) on 4 vCPUs (AMD EPYC 9R45).", "r²SCAN single point with band energies, 2 runs (16 atoms, 48 k-points): 8 s (bands at 25 k-points) and 62 s (bands at 107 k-points) on 4 vCPUs (AMD EPYC).", "Together these used 9.6 vCPU-minutes."]}}